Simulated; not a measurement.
{"formula": "Pb2MnSbO8", "space_group": "C2/m", "property": "altermagnetism and spin splitting", "method": {"name": "r²SCAN", "program": "dft", "known_error": "Its classing of a given order agreed with a second analysis for all 137 antiferromagnets in our tests, so it is as sure as the calculated order and structure."}, "notes": ["These values belong to the calculated collinear order, which may well not be the real one, and another order would have others.", "In the calculated order, spins are opposed in all of the Mn–Mn pairs at 4.79 Å and in none at 6.54 Å. The real crystal's pattern can be another.", "The values leave out spin–orbit coupling.", "The remaining notes are on the crystal's structure and ground state.", "Without a U, r²SCAN can turn an insulating oxide or halide with moments into a metal.", "r²SCAN can give a metal moments that are too large, or that the real one lacks, and can choose the wrong order."], "caution": "The crystal's structure or ground state is in some doubt; see the notes after the results.", "structure": {"cell": {"a": 6.841, "b": 6.711, "c": 6.539, "beta": 92.5}, "sites": [["Pb", "4i", 0.4937, 0, 0.245], ["Mn", "2a", 0, 0, 0], ["Sb", "2c", 0, 0, 0.5], ["O", "4g", 0, 0.287, 0], ["O", "4h", 0, 0.2947, 0.5], ["O", "4i", 0.1727, 0, 0.2523], ["O", "4i", 0.1909, 0, 0.7342]], "relaxed_in": "r²SCAN", "starting_structure": "a calculated one from the Alexandria database"}, "values": {"is_altermagnet": false, "largest_spin_moment_within_a_sphere_μB": 3.26}, "ground_state": {"method": "r²SCAN", "program": "dft", "energy_above_hull_meV_per_atom": 112, "magnetic_order": "antiferromagnetic", "kind_of_order_is_decided_in_this_method": false}, "notes_on_the_results": {"notes": ["It isn't an altermagnet, since a translation takes one spin's atoms to the other's, which makes the two spins' bands the same at every k-point. None of the orders that were searched is one.", "The remaining notes are on the crystal's structure and ground state.", "The magnetic order is undecided, since the lowest states are too close to rank with confidence.", "The ground state's Fermi level lies about 0.7 eV above a gap of about 0.6 eV, with 2 electrons between them for every 24 atoms."]}}